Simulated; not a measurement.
{"formula": "Pb5Zr3Ti2O15", "space_group": "Cm", "property": "spin–orbit splittings at the band edges", "method": {"name": "r²SCAN with spin–orbit coupling", "program": "dft", "known_error": "In our tests on 11 semiconductors with no atom heavier than tellurium, r²SCAN's split-off energies were typically 5% under the measured ones (in Carrier and Wei, arXiv:cond-mat/0403409), while its gaps are usually too narrow, and its spin splittings have had only one test against measurement (Sakano et al., arXiv:1205.3005)."}, "notes": ["The bands, and so the gap, were made self-consistent with spin–orbit coupling, with no atom moved.", "Coordinates of k are in the reciprocal axes of the conventional cell.", "The remaining notes are on the crystal's structure and ground state.", "In a wide-gap oxide of Ti, V, Nb, Ta, Mo or W, the gap in r²SCAN is typically 0 to 15% below the measured edge of absorption, by our tests.", "With spin–orbit coupling a gap in r²SCAN is usually too narrow, so it needn't be nearer the real one than the gap without."], "values": {"r²SCAN_gap_without_the_coupling_eV": 3.14, "r²SCAN_gap_with_the_coupling_eV": 2.96, "valence_top_at": "near k = (0.04, 0, 0.49)", "conduction_bottom_at": "near k = (0.04, 0, 0.49)", "valence_spin_splitting_meV": 12, "valence_spin_splitting_coefficient_α_eV_Å": 0.36, "conduction_spin_splitting_meV": 6, "conduction_spin_splitting_coefficient_α_eV_Å": 0.21}, "structure": {"cell": {"a": 17.286, "b": 5.779, "c": 7.194, "beta": 105.52}, "sites": [["Pb", "2a", 0, 0, 0], ["Pb", "2a", 0.1833, 0, 0.8013], ["Pb", "2a", 0.3999, 0, 0.6043], ["Pb", "2a", 0.5895, 0, 0.4035], ["Pb", "2a", 0.7812, 0, 0.1879], ["Zr", "2a", 0.3885, 0, 0.0543], ["Zr", "2a", 0.7892, 0, 0.6551], ["Zr", "2a", 0.9903, 0, 0.454], ["Ti", "2a", 0.1926, 0, 0.2646], ["Ti", "2a", 0.5919, 0, 0.8634], ["O", "2a", 0.0918, 0, 0.3165], ["O", "2a", 0.2809, 0, 0.1229], ["O", "2a", 0.4908, 0, 0.9157], ["O", "2a", 0.6837, 0, 0.729], ["O", "2a", 0.8813, 0, 0.5072], ["O", "4b", 0.0426, 0.2635, 0.6335], ["O", "4b", 0.1386, 0.2482, 0.021], ["O", "4b", 0.236, 0.2525, 0.4132], ["O", "4b", 0.3436, 0.2383, 0.8215], ["O", "4b", 0.4469, 0.2581, 0.2245]], "relaxed_in": "r²SCAN", "starting_structure": "a calculated one from the Materials Project"}, "ground_state": {"method": "r²SCAN", "program": "dft", "energy_above_hull_meV_per_atom": 33, "magnetic_order": "none"}, "notes_on_the_results": {"notes": ["Without the coupling, neither edge is a threefold level that lies clear of the other bands, so no split-off energy is given.", "Spins at the valence edge: the band's two branches lie 12 meV apart. The edge lies 0.016 Å⁻¹ from the zone-boundary point k = (0, 0, 0.5), where time reversal makes them meet, and 2.9 meV higher than the band there. Near that point they part by 2αk, with a linear coefficient α of 0.36 eV Å along [2 0 −1], 0.10 along [0 1 0], and next to nothing at right angles to both. The spins keep mostly to one axis, along [0 1 0]. Their component along it makes up 93% of their squared length, with each direction of k weighted by its splitting squared. Rashba's pattern makes up 75% of the spins' squared length, with the same weights.", "Spins at the conduction edge: the band's two branches lie 6.5 meV apart. The edge lies 0.015 Å⁻¹ from the zone-boundary point k = (0, 0, 0.5), where time reversal makes them meet, and 1.5 meV lower than the band there. Near that point they part by 2αk, with a linear coefficient α of 0.21 eV Å roughly across [1 0 3] and next to nothing along it. The spins mix Rashba's pattern with Dresselhaus's. Their component along any one axis makes up at most 52% of their squared length, with each direction of k weighted by its splitting squared. Rashba's pattern makes up 40% of the spins' squared length, with the same weights."]}, "run_times": {"this_property": ["r²SCAN+SOC single point with band energies (25 atoms, 36 k-points, with a search for the band edges over many further k-points): 2.4 min on 16 vCPUs (AMD EPYC)."]}}